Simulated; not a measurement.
{"formula": "LiMg2Pt5", "space_group": "I4/mmm", "property": "orbital make-up of the electronic states", "method": {"name": "r²SCAN, with Löwdin's projections of the states", "program": "our DFT code", "known_error": "In our tests on 61 crystals, our DFT code and VASP agreed within 0.05 eV on a centre and 1 point on a share nine times in ten, but another choice of orbitals often changes a share by 10 to 60% of itself, and typically moves a centre by 0.1 eV, or by 0.3 for an early metal's d and 0.7 for a metal's p."}, "notes": ["Our DFT code projects the states on free atoms' orbitals, made orthogonal by Löwdin's method, and our own script averages over energy, so counts and shares are approximate.", "A shell's centre is the mean energy of the middle 80% of its filled states, over all its element's atoms, and its marks are the means around their 10% and 90% points. Its count includes its share of the bonds, so a formally empty shell has one too.", "Energies are from the Fermi level, and states are counted down to −12 eV. A shell may have gaps between its marks, so its centre is a mean and needn't be a level. Weight in a distant band can pull a mark far out, and the centre too.", "Densities of states are of both spins, and are converged to about 5%, except beside narrow peaks and in dips. Those at the Fermi level are averaged over about 0.1 eV, so beside a steep edge they take in its tail.", "The rest of the states lies in shells that aren't named, such as most elements' outer s, or in no orbital, as between the atoms. Most metals' empty p shells aren't projected on, so their neighbours' counts and shares take in part of that weight.", "These states are calculated without spin–orbit coupling, which would split Pt 5d."], "structure": {"cell": {"a": 5.59, "c": 7.627}, "sites": [["Li", "2a", 0, 0, 0], ["Mg", "4c", 0, 0.5, 0], ["Pt", "2b", 0, 0, 0.5], ["Pt", "8f", 0.25, 0.25, 0.25]], "relaxed_in": "r²SCAN", "starting_structure": "a calculated one from the Alexandria database"}, "values": {"filled_shells": {"Pt 5d": {"electrons_per_atom": 9.2, "centre_eV": -3.2, "lower_mark_eV": -5.4, "upper_mark_eV": -1.2}}, "states_at_the_fermi_level_per_eV_per_atom": 0.56, "mean_states_per_eV_per_atom_in_ranges_from_the_fermi_level": {"−1.5 to 0 eV": 0.7, "−0.3 to 0 eV": 0.46, "0 to 0.3 eV": 0.58, "0 to 1.5 eV": 0.27}, "shares_at_the_fermi_level_percent": {"Pt 5d": 62, "the rest": 38}, "states_at_the_fermi_level_per_eV_per_atom_of_its_element": {"Pt 5d": 0.56}}, "ground_state": {"method": "r²SCAN", "program": "our DFT code", "energy_above_hull_meV_per_atom": 0, "magnetic_order": "none"}, "notes_on_the_results": {"notes": ["Within 1.5 eV of the Fermi level the density of states, per eV and atom and averaged over about 0.1 eV, is highest (1.53) at the lower end of that range. Within 1.5 eV of the Fermi level it is lowest (0.11) at +1.35 eV."]}, "run_times": {"this_property": ["Our DFT code, r²SCAN single point with density of states (8 atoms, 9×9×9 k-mesh, 17×17×17 k-mesh for the density of states): 32 s on 16 vCPUs (Intel Xeon)."]}}